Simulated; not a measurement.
{"formula": "Y2PtSe", "space_group": "Cmcm", "property": "relaxed structure and formation energy", "method": {"name": "r²SCAN", "program": "our DFT code", "known_error": "On compounds other than oxides and halides in our tests, it missed measured formation enthalpies by 0.06 eV per atom and volumes by 1.6% on average. Its competing phases and elements may have used one too. Put on one zero, their energies agreed within 0.13 meV per atom in nine of ten, but about one magnetic run in fifty ended in another state."}, "notes": ["A learned potential took the relaxation's first steps, and DFT finished it. No distortion of lower symmetry was looked for, except any that an order of spins or orbitals brings, so the crystal may be unstable against one.", "The values with spin–orbit coupling rest on a further run, with no atom moved. All the others leave it out. In our tests on six compounds, our DFT code and VASP differed by 0.01 eV per atom on average in the coupling's effect on the formation energy.", "The hull is built from a list of measured and predicted phases of these elements, in the same method. Most of those were relaxed by a learned potential and then loosely by DFT, which in a few left the potential's cell as it was.", "In our tests the cohesive energies of 22 transition metals missed by 0.4 eV per atom on average, and a compound carries its elements' errors in proportion.", "The states at the Fermi level are averaged over about 0.1 eV.", "A label such as Y1 counts that element's sites, in the structure's order.", "The formation energy is relative to hcp Y (ferromagnetic in r²SCAN, unlike the real metal; the moments lower that metal by about 40 meV per Y atom), fcc Pt and trigonal Se.", "Our list of phases has no other structure of this formula, so none was compared."], "structure": {"cell": {"a": 3.882, "b": 22.58, "c": 4.263}, "sites": [["Y", "4c", 0, 0.0615, 0.25], ["Y", "4c", 0, 0.3246, 0.25], ["Pt", "4c", 0, 0.4529, 0.25], ["Se", "4c", 0, 0.1931, 0.25]], "relaxed_in": "r²SCAN", "before_relaxation": {"source": "a calculated one from the Alexandria database", "space_group": "Cmcm", "cell": {"a": 3.875, "b": 22.569, "c": 4.319}, "sites": [["Y", "4c", 0, 0.062, 0.25], ["Y", "4c", 0, 0.3242, 0.25], ["Pt", "4c", 0, 0.4537, 0.25], ["Se", "4c", 0, 0.1931, 0.25]]}}, "values": {"formation_energy_eV_per_atom": -1.69, "energy_above_hull_meV_per_atom": 22, "cohesive_energy_eV_per_atom": 5.8, "band_gap_eV": 0.0, "states_at_fermi_level_per_eV_per_atom": 0.64, "unenhanced_sommerfeld_coefficient_mJ_per_K2_per_mol_of_atoms": 1.51, "density_g_per_cm3": 8.03, "volume_Å3_per_atom": 23.36, "magnetic_order": "none", "formation_energy_with_spin_orbit_eV_per_atom": -1.68, "band_gap_with_spin_orbit_eV": 0.0, "states_at_fermi_level_with_spin_orbit_per_eV_per_atom": 0.62, "dimensions_of_bonding": 3, "is_polar": false, "nearest_neighbours_Å": {"Y–Pt": 2.9, "Y–Se": 2.91}, "neighbours": {"Y1": "6 Pt (4 at 2.90 and 2 at 3.13 Å), 1 Se at 2.97 Å and 2 Y at 3.50 Å", "Y2": "1 Pt at 2.90 Å and 5 Se (4 at 2.91 and 1 at 2.97 Å)", "Pt": "7 Y (5 at 2.90 and 2 at 3.13 Å) and 2 Pt at 3.01 Å", "Se": "6 Y (4 at 2.91 and 2 at 2.97 Å) [SeY₆ octahedron, angles 82 to 98°]"}, "lowest_mixture_of_other_formulas": [{"formula": "Y6PtSe5", "space_group": "C2/m", "share_of_atoms": 0.6, "formation_energy_eV_per_atom": -1.953, "structure_is_from": "Alexandria"}, {"formula": "YPt", "space_group": "Pnma", "share_of_atoms": 0.4, "formation_energy_eV_per_atom": -1.351, "structure_is_from": "the Materials Project"}], "energy_above_that_mixture_meV_per_atom": 22}, "notes_on_the_results": {"notes": ["Through its 1 Se, Y1 shares corners with 5 Y (Y–Se–Y 82 to 180°). Through its 5 Se, Y2 shares edges with 8 Y, and corners with 9 Y (Y–Se–Y 82 to 180°). That count leaves out Pt.", "The relaxed crystal is itself among the listed phases, one from Alexandria.", "No lower state came from starting with parallel or opposed spins. The first, coarse run had moments, which died in the relaxation."]}, "run_times": {"relaxation_and_ground_state": ["The learned potential PET-MAD, first guess at the structure, which DFT may not use (8 atoms): 11 s on 4 vCPUs (Intel Xeon).", "Our DFT code, r²SCAN single point, 9 runs (8 atoms): from 10 s (160 k-points, light settings) to 31 s (160 k-points, spin-polarised, light settings) on 4 vCPUs (AMD EPYC), summing to 3.0 min.", "Our DFT code, r²SCAN single point, 3 runs (16 atoms, 80 k-points, spin-polarised, light settings): 14 to 19 s each on 16 vCPUs (AMD EPYC), summing to 49 s.", "Our DFT code, r²SCAN relaxation, 2 runs (8 atoms, 200 k-points, spin-polarised, 6 steps): 18 to 23 s each on 16 vCPUs (AMD EPYC).", "Our DFT code, r²SCAN single point with band energies (8 atoms, 240 k-points, bands at 254 k-points): 13 s on 16 vCPUs (AMD EPYC).", "Our DFT code, r²SCAN single point with density of states (8 atoms, 100 k-points, 800-point k-mesh for the density of states): 20 s on 4 vCPUs (AMD EPYC).", "Our DFT code, r²SCAN+SOC single point with density of states (8 atoms, 100 k-points, 800-point k-mesh for the density of states): 24 s on 16 vCPUs (AMD EPYC).", "Together these used 48 vCPU-minutes."]}}